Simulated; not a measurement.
{"formula": "YbCl2", "space_group": "Pbca", "property": "a structure, formation energy and energy above competing phases from up to four learned potentials", "method": {"name": "a look by learned potentials, starting from the crystal as relaxed in r²SCAN", "program": "UPET 0.3.1; MACE 0.3.16; ASE 3.30", "run_in": "the learned potential PET-OMATPES", "as_run": ["Learned potentials relaxed the crystal again, with its symmetry kept, so the structure and all values here come from their relaxations and not from DFT's. They give no moments and no gap. This is PET-OMATPES's structure."], "in_general": "Up to four learned potentials, and not DFT, relax the crystal, its elements and its likeliest competing phases: PET-MAD 1.6 and PET-OMATPES, which learned r²SCAN, and PET-OMat and MACE-MPA-0, which learned PBE. The first that suits it gives the values. None has dispersion or tells magnetic orders apart. For nine in ten dense, nonmagnetic crystals, volume was within 1% of r²SCAN's, and energy above competing phases within 25 meV per atom. ASE relaxes each structure, and our own scripts compare their energies. A gas is taken as a solid, with a fixed correction to r²SCAN's gas in the potentials that learned that functional."}, "notes": ["potential | learned from | space group | volume (Å³ per atom) | formation energy (eV per atom) | height above the lowest mixture (meV per atom) | height above the formula's lowest other listed structure (meV per atom)", "Fixed settings of the potentials' relaxations of a crystal and its competing phases, unless a run says otherwise: BFGS moves the atoms and the cell together, in steps of up to 0.15 Å, until the forces are under 0.003 eV/Å or ten energies in a row lie within 0.04 meV per atom. It stops after 300 steps, or fewer in a cell of over 20 atoms, and has then settled only if its energy moved by under 2 meV per atom in the last fifth of those steps."], "values": {"volume_in_a_learned_potential_at_its_own_relaxed_structure_in_Å³_per_atom": 24.44, "formation_energy_in_a_learned_potential_at_its_own_relaxed_structures_in_eV_per_atom": -2.578, "energy_above_competing_phases_in_a_learned_potential_at_its_own_relaxed_structures_in_meV_per_atom": -48}, "structure": {"cell": {"a": 6.647, "b": 13.002, "c": 6.896}, "sites": [["Yb", "8c", 0.23, 0.1115, 0.0465], ["Cl", "8c", 0.0028, 0.0303, 0.7357], ["Cl", "8c", 0.1479, 0.706, 0.3858]], "relaxed_in": "r²SCAN", "starting_structure": "a calculated one from the Materials Project"}, "notes_on_the_results": {"notes": ["Learned potentials relaxed the crystal again, with its symmetry kept, so the structure and all values here come from their relaxations and not from DFT's. They give no moments and no gap. This is PET-OMATPES's structure.", "Relaxed YbCl₂: space group Pbca, 24 atoms in the primitive cell, 24.44 Å³ per atom, 5.53 g/cm³", "{\"group\": \"Pbca\", \"cell\": {\"a\": 6.634, \"b\": 12.914, \"c\": 6.847}, \"sites\": [[\"Yb\", \"8c\", 0.2276, 0.1113, 0.0495], [\"Cl\", \"8c\", 0.0047, 0.0317, 0.7348], [\"Cl\", \"8c\", 0.1469, 0.7069, 0.3866]]}", "Neighbours: Yb has 7 Cl at 2.73 to 2.87 Å. Cl1 has 4 Yb at 2.81 to 2.87 Å. Cl2 has 3 Yb (1 at 2.73, 1 at 2.75 and 1 at 2.81 Å).", "PET-OMATPES | r²SCAN | Pbca | 24.44 | −2.578 | −48 | −6", "PET-OMat | PBE | Pbca | 22.60 | −1.721 | 91 | 83", "MACE-MPA-0 | PBE | Pbca | 24.32 | −2.476 | −169 | −10", "Each potential's energies are on its own scale. It relaxed the elements too, and the listed phases that were likeliest to compete: 2 compounds of other formulas and 2 other structures of this formula. In PET-OMATPES the energy above these competing phases is −48 meV per atom, which is the height above the mixture.", "PET-MAD is left out, since it didn't learn Yb soundly. PET-OMat learned Yb only as trivalent, and MACE-MPA-0 mostly as divalent.", "In PET-OMATPES and MACE-MPA-0, the lowest mixture is 98.0% Yb₈Cl₁₇ (from the Materials Project, space group C2/c) and 2.0% elemental Yb (space group Fm-3m), by atoms. In PET-OMat, it is 97% Yb₆Cl₁₃ (from the Materials Project, space group P-1, relaxed from C2/c) and 3% elemental Yb (space group Fm-3m), by atoms. In PET-OMATPES and PET-OMat, the formula's lowest other listed structure is YbCl₂ (from the Materials Project, space group P4_2/mnm). In MACE-MPA-0, it is YbCl₂ (structure by analogy, space group Pnnm).", "The two that learned PBE differ by over 40 meV per atom in a height. They ended in unlike structures, which may be the cause.", "Relaxing the crystal took 26 steps in PET-OMATPES (from PET-OMat's result), 35 steps in PET-OMat and 20 steps in MACE-MPA-0."]}, "run_times": {"this_calculation": ["The learned potentials MACE-MPA-0, PET-OMat and PET-OMATPES, relaxation in each, 8 runs: from 22 s (1 atom) to 69 s (50 atoms) on 4 vCPUs, summing to 5.3 min.", "The learned potentials MACE-MPA-0, PET-MAD, PET-OMat and PET-OMATPES, relaxation in each (4 atoms): 31 s on 4 vCPUs (AMD EPYC).", "Together these used 23 vCPU-minutes."]}}